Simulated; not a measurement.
{"step": "CH2N* → HCN* + H*", "face": "TiN(100)", "about": "Part of a network of reactions for the thermal atomic layer deposition of TiN on itself. The slab was cut from the crystal at rev-vdW-DF2's lattice (a = 4.230 Å), and is 6.4 Å thick, with its lowest 50% of atoms held and N and Ti outermost. In rev-vdW-DF2 it had the lowest surface energy of 6 endings with the film's own formula, of 6 low-index faces that aren't polar, each in its smallest cell. In rev-vdW-DF2's tests of this slab with Cl, CO and an adatom, a finer k-mesh than the energies' moved an energy of adsorption by up to 0.03 eV (1.4%), a wider cell (where the site was the same) by 0.010 eV (0.5%), and more held layers by 0.12 eV (6.2%), where the percentages are of those energies' mean size. Its low work function can bring the program's warning of density in the vacuum, but 7.5 Å more vacuum moved the energies of NH₃, NH₂ and Br by under 0.001 eV (0.1% of their binding). Vibrations are taken on a rigid slab, so by the reduced mass the stretch of a bond to one of its N, other than H's, can be a quarter or more too low.", "method": "Plane-wave PAW DFT in our DFT code. rev-vdW-DF2 made the structures and vibrations, from starts that learned potentials proposed, and r²SCAN+rVV10, optB88-vdW and RPBE are single points on those structures. optB88-vdW is close kin to rev-vdW-DF2, so their agreement shows little, and RPBE has no dispersion, so it binds large fragments too weakly. A star marks what is adsorbed. Each fragment is alone in its cell on a clean face, where a film that grows is crowded and rough. Energies are electronic, with no zero-point energy unless they say so. The slab is Ti48N48, with its lowest 48 atoms held, in a cell of 1.07 nm² by 25 Å, with a dipole correction. Its k-mesh is 2×2 shifted for structures and 3×3 for energies, which are extrapolated from a Gaussian smearing of 0.2 eV. Each energy had a search for lower electronic states. rev-vdW-DF2's also tested for a magnet, and the other methods have spin only where it found one. Wavenumbers are with the slab held still, so by the reduced mass the stretch of a bond to one of its atoms is too low, by up to about half where that atom is much the lighter. Reactants and products are each at their lowest found, and apart, from runs that aren't among those timed here. Atoms count as bonded within 1.22 times the sum of their covalent radii plus 0.1 Å, and hollows of different stacking aren't told apart.", "search": "The learned potential PET-MAD began 18 scans and 40 guesses with the bonds half made, and refined the lowest, which it also tried at 24 other places. Another learned potential climbed from 32 copies of the lowest tops. DFT tried 2 of the lowest paths, and a lower one may exist. Moves between sites and conformers are taken to be faster than the step. One calculator jumped between all these structures, which is the likely cause of any warning on its trajectory's energy.", "known_errors": ["Against 15 barriers of small molecules on Ru, Rh, Ir and NiAl, derived from measurements (three are those of functionals that match molecular beams, one of them RPBE), the mean absolute error was 0.41 eV (46% of the mean size) in rev-vdW-DF2, 0.50 (55%) in r²SCAN+rVV10, 0.35 (39%) in optB88-vdW and 0.16 (18%) in RPBE. On average rev-vdW-DF2 put the 7 from the gas 0.56 eV (77%) too low, the 5 splittings on the surface 0.29 eV (31%) too low and the 3 recombinations 0.28 eV (22%) too high. In rev-vdW-DF2, 29 differences between them of over 0.2 eV (0.87 on average) were 58% off, and 86% had the right sign. So rev-vdW-DF2 missed our pass mark (0.2 eV and 25%, with differences under 50% off and 85% right in sign). RPBE met it. Trends between faces are barely tested. No measured case had a halogen, a precursor or a large ligand, or was on Mo or a silicide.", "A random 162 steps were searched again on PET-MAD alone, about three times as hard and from another seed. In rev-vdW-DF2 its top was over 0.1 eV lower (about 14% of a typical barrier) in 24, and that much higher in 11. Only 10 of the lower ones were converged saddles that lead to the products, and those were at most 0.5 eV lower.", "As a test of the program alone, VASP made r²SCAN+rVV10 single points on the same structures for 1099 steps of smaller fragments without spin. Its barriers differed from our DFT code's by a mean 0.004 eV (0.6% of their mean size), and by at most 0.03."], "outcome": "The top is a saddle that was converged on DFT's forces, with a negative curvature along its mode. DFT relaxations from its two sides gave the structures before and after it. Those could stop at 0.05 eV/Å, so either may be a shelf and no true minimum.", "top_above_the_reactants_eV": {"rev-vdW-DF2": 0.9, "r²SCAN+rVV10": 0.92, "optB88-vdW": 0.87, "RPBE": 1.03, "range": "0.16 eV, 17% of their mean size (0.05 eV without RPBE)"}, "reaction_energy_eV": {"rev-vdW-DF2": 0.97, "r²SCAN+rVV10": 0.81, "optB88-vdW": 0.9, "RPBE": 1.15, "range": "0.34 eV, 36% of their mean size (0.16 eV without RPBE)", "signs": "agree"}, "rates": {"about": "By transition-state theory, at kT/h over the highest in free energy of the top and the two sides, with no tunnelling, diffusion or count of equivalent paths. Where two fragments meet, a constant is per site, and is to be multiplied by both coverages. The adsorbate's atoms vibrate harmonically on a rigid slab, with imaginary modes and those under 50 cm⁻¹ raised to that, which understates the entropy of what is loosely bound.", "°C": [200, 300, 400], "forward": {"rev-vdW-DF2_zero_point_change_to_the_top_eV": -0.14, "rev-vdW-DF2_prefactor_over_the_top_at_300_°C_per_s": "3.0e+12", "log10_rate_constant_per_s": {"rev-vdW-DF2": [3.1, 4.7, 5.9], "r²SCAN+rVV10": [4.1, 5.7, 6.7], "optB88-vdW": [3.8, 5.3, 6.4], "RPBE": [1.1, 3.1, 4.5], "range": [3.0, 2.6, 2.2], "range_without_RPBE": [1.0, 1.0, 0.8]}}, "backward": {"rev-vdW-DF2_zero_point_change_to_the_top_eV": -0.02, "rev-vdW-DF2_prefactor_over_the_top_at_300_°C_per_s": "2.6e+13", "log10_rate_constant_per_s": {"rev-vdW-DF2": [13.0, 13.1, 13.1], "r²SCAN+rVV10": [12.4, 12.6, 12.8], "optB88-vdW": [13.0, 13.1, 13.1], "RPBE": [13.0, 13.1, 13.1], "range": [0.6, 0.5, 0.3], "range_without_RPBE": [0.6, 0.5, 0.3]}}}, "in_rev-vdW-DF2": {"apart": {"CH2N*": "N to 1 Ti", "HCN*": "C to 1 Ti; N to 2 Ti", "H*": "H to 1 Ti"}, "along_the_path": {"before": {"eV_against_the_top_on_the_structures_mesh": -0.91, "parting_C1–H3_Å": 1.12, "bonded": "N to 1 Ti"}, "top": {"eV_against_the_top_on_the_structures_mesh": 0.0, "parting_C1–H3_Å": 2.24, "bonded": "H to 1 Ti; N to 1 Ti"}, "after": {"eV_against_the_top_on_the_structures_mesh": 0.0, "parting_C1–H3_Å": 2.36, "bonded": "H to 1 Ti; N to 1 Ti"}}, "at_the_top": {"bonds_to_the_slab_Å": {"H3–Ti(s)": [1.83], "N4–Ti(s)": [2.22]}, "own_bonds_Å": {"C1–H2": 1.07, "C1–N4": 1.16}, "bader_charge_e": -0.61, "bader_charges_e": {"C1": 0.94, "H2": 0.21, "H3": -0.5, "N4": -1.26}, "work_function_eV": {"clean": 3.17, "with_it": 2.98}, "d_band_centre_of_the_bonded_atoms_when_clean_eV": 0.8, "largest_move_of_a_slab_atom_Å": 0.18, "wavenumbers_cm-1": "82i 85 174 220 247 430 474 680 723 1312 2045 3351", "structure_Å": "C1 0.00 0.00 2.95; H2 0.35 0.53 3.82; H3 1.08 1.63 1.86; N4 -0.47 -0.70 2.16; Ti(s) 1.10 1.65 0.03; Ti(s) -0.58 -0.87 -0.05"}}, "notes": ["In rev-vdW-DF2, optB88-vdW, RPBE the top lies below the reactants or the products, so the barrier is only the rise to the higher of those."], "run_times": ["a search for a fragment's poses with the learned potential PET-MAD (100 atoms): 151 s on 16 vCPUs (AMD EPYC).", "a search for a step's saddles with the learned potential PET-MAD (100 atoms): 972 s on 16 vCPUs (AMD EPYC).", "rev-vdW-DF2 search for a saddle and its ends in our DFT code, with the learned potential PET-MAD choosing the steps (100 atoms): 3,417 s on 16 vCPUs (Intel Xeon).", "rev-vdW-DF2 relaxation of a slab in our DFT code (96 atoms): 72 s on 16 vCPUs (Intel Xeon).", "rev-vdW-DF2 single point on a slab in our DFT code, with a search for lower electronic states, 3 runs (96 to 100 atoms): 53 to 339 s each on 16 vCPUs (AMD EPYC, Intel Xeon).", "r²SCAN+rVV10 single point on a slab in our DFT code, with a search for lower electronic states, 2 runs (96 to 100 atoms): 141 to 372 s each on 16 vCPUs (AMD EPYC, Intel Xeon).", "optB88-vdW single point on a slab in our DFT code, with a search for lower electronic states, 2 runs (96 to 100 atoms): 53 to 162 s each on 16 vCPUs (AMD EPYC, Intel Xeon).", "RPBE single point on a slab in our DFT code, with a search for lower electronic states, 2 runs (96 to 100 atoms): 73 to 125 s each on 16 vCPUs (Intel Xeon).", "searches for saddles and their ends with a learned potential, and not DFT (100 atoms): 37 s on one shared H100.", "rev-vdW-DF2 force constants of an adsorbate by finite differences in our DFT code (100 atoms): 847 s on 16 vCPUs (Intel Xeon)."]}